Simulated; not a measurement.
{"formula": "C4H8F4O2Te", "space_group": "C2/c", "property": "band gap", "method": {"name": "HSE06, without phonons or spin–orbit coupling, but for the values that name the coupling", "program": "dft", "known_error": "In our tests on crystals of molecules or rare-gas atoms, HSE06's gap was 2 to 4.6 eV narrower than our G₀W₀'s and 3.8 narrower than one measured band gap, though 0.3 above one edge of absorption."}, "notes": ["HSE06's band edges were sought on its k-mesh, at points where the ground state's bands lie at or near their edges, and where its own levels pointed to a narrower gap. So a place that symmetry doesn't fix is usually taken from those bands, and is only rough.", "The change that spin–orbit coupling makes to the gap is from HSE06 made self-consistent with it.", "Coordinates of k are in the reciprocal axes of the conventional cell."], "structure": {"cell": {"a": 15.047, "b": 6.783, "c": 7.876, "beta": 117.8}, "sites": [["C", "8f", 0.1527, 0.1744, 0.4275], ["C", "8f", 0.2429, 0.072, 0.5831], ["H", "8f", 0.0863, 0.1492, 0.4467], ["H", "8f", 0.1386, 0.1228, 0.2856], ["H", "8f", 0.2329, 0.0873, 0.0706], ["H", "8f", 0.2439, 0.3807, 0.2741], ["O", "8f", 0.1698, 0.3838, 0.4393], ["Te", "4e", 0, 0.5769, 0.25], ["F", "8f", 0.0551, 0.3428, 0.0235], ["F", "8f", 0.0964, 0.2349, 0.7666]], "relaxed_in": "r²SCAN+rVV10", "starting_structure": "a measured one from the Crystallography Open Database"}, "values": {"band_gap_eV": 5.29, "gap_type": "indirect, but nearly direct", "valence_top_at": "zone-boundary point k = (1, 0, 0)", "conduction_bottom_at": "near k = (1.2, 0.2, −0.31)", "least_direct_gap_eV": 5.3, "least_direct_gap_at": "zone-boundary point k = (1, 0, 0)", "band_gap_with_spin_orbit_eV": 5.16, "least_direct_gap_with_spin_orbit_eV": 5.19}, "ground_state": {"method": "r²SCAN+rVV10", "program": "dft", "energy_above_hull_meV_per_atom": 214, "band_gap_eV": 4.23, "band_gap_with_spin_orbit_eV": 4.12, "magnetic_order": "none"}, "notes_on_the_results": {"notes": ["The remaining notes are on the crystal's structure and ground state.", "Its volume ends 6% smaller than in the measured structure from which it began. The calculation leaves out thermal and zero-point expansion."]}, "run_times": {"this_property": ["HSE06 single point with band energies, 2 runs (38 atoms, 16 k-points): 34 s (bands at 4 k-points) and 35 s (bands at 2 k-points) on 16 vCPUs (Intel Xeon).", "HSE06+SOC single point with band energies (38 atoms, 16 k-points, bands at 2 k-points): 3.2 min on 32 vCPUs (Intel Xeon).", "Together these used 2.0 vCPU-hours."]}}